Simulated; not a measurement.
{"material": "amorphous Nb₅₁Zn₂₆Ti₂₃ oxide", "family": "optical oxide films and glasses", "design": {"base": "Nb", "second": "Zn", "second_percent": 26, "third": "Ti", "third_percent": 23, "fourth": null, "fourth_percent": 0}, "nominal_atomic_percent": {"Nb": 17.03, "O": 66.61, "Ti": 7.68, "Zn": 8.68}, "method": "One cell of this glass, which learned potentials quenched from the melt and DFT then relaxed. One cell's values scatter about the glass's. Springs kept the hot anions from pairing. So fast a quench leaves more disorder than a real glass has, and the composition may really crystallise or unmix. VASP then calculated the cells in r²SCAN+rVV10 at one k-point, without spin. A cell counts as relaxed if no force is over 0.15 eV/Å. A learned potential proposes how the ions follow a strain or a field, and directions in which it slides are pinned. That can leave one cell's modulus a fifth too high. The moduli are Voigt's averages, an upper bound. Neighbours are counted within 1.32 times the cation's usual distance to its three nearest anions, and their means are over the cations. The mean bond length averages each kind of bond's median. The formation energy is from the elements' crystals and molecules, whose runs had their own cutoff and k-meshes, with no correction. The electrons' responses are plain r²SCAN's. The spectrum is of independent electrons on a finer mesh, with the empty bands raised by HSE06's shift. Tauc's line is fitted where α is 30,000 to 200,000 per cm, and no gap is given where it ends well below the cells' lowest transitions. The index is at 633 nm, from ε∞ in a finite field, with that spectrum's dispersion.", "check_against_measurements": {"summary": "Against measurements on dense films and bulk glasses of oxides and oxynitrides, this method's mean error, and its root-mean-square error in a change, were: density 1% low and 5% (45 cases); Young's modulus 18% low and 21% (29 cases); index 1% high and 3% (34 cases); dielectric constant κ 3% low and 37% (76 cases); Tauc gap 13% low and 23% (31 cases, and 1 with no value). Over amorphous materials of all sorts, they were 1% high and 2% for 50 bond lengths, and 1% high and 13% for 53 coordination numbers. No formation energy or thermal conductivity was compared.", "properties": {"density": {"bar": "met", "least_change_taken_as_resolved": "12%"}, "Young's modulus": {"bar": "missed, with an error in a change of 21% (23% among films), against a bar of 11% and 64% for predicting no change", "least_change_taken_as_resolved": "26%"}, "refractive index": {"bar": "missed, with an error in a change of 4.1% among films, against a bar of 3.5% and 19% for predicting no change", "least_change_taken_as_resolved": "7%"}, "dielectric constant κ": {"bar": "missed, with an error in a change of 37% (45% among films), against a bar of 15% and 90% for predicting no change", "least_change_taken_as_resolved": "57%"}, "Tauc gap": {"bar": "missed, with an error in a change of 23%, against a bar of 9% and 39% for predicting no change", "least_change_taken_as_resolved": "26%"}, "mean bond length": {"bar": "missed, with an error in a change of 2.7% among films, against a bar of 2% and 22% for predicting no change", "least_change_taken_as_resolved": "4%"}, "mean coordination number": {"bar": "missed, with an error in a change of 13% (15% among films), against a bar of 10% and 69% for predicting no change", "least_change_taken_as_resolved": "17%"}}}, "atoms_in_the_cell": {"Nb": 18, "O": 68, "Ti": 7, "Zn": 9}, "density_g_per_cm3": 4.549, "youngs_modulus_gpa": 74.302, "mean_coordination": 5.235, "mean_bond_length_angstrom": 1.954, "formation_energy_ev_per_atom": -2.713, "bulk_modulus_gpa": 67.808, "shear_modulus_gpa": 28.201, "failures": [], "structure_from_the_learned_potential": {"cubic_cell_side_angstrom": 11.036, "positions_angstrom": {"Nb": [[4.249, 1.866, 7.867], [1.355, 8.742, 4.42], [7.374, 9.701, 4.863], [8.135, 6.747, 9.105], [4.128, 2.46, 2.572], [4.559, 11.031, 11.01], [3.852, 4.977, 7.025], [1.652, 3.768, 9.012], [6.663, 9.464, 8.474], [7.388, 3.726, 7.105], [1.098, 0.289, 9.778], [0.904, 1.225, 6.53], [7.426, 3.457, 1.221], [2.316, 6.502, 0.312], [3.044, 5.945, 3.527], [9.498, 9.498, 2.73], [9.364, 4.702, 4.182], [10.156, 1.171, 1.006]], "O": [[7.591, 9.887, 2.893], [3.695, 3.186, 6.482], [2.035, 5.059, 2.12], [6.362, 3.208, 5.575], [4.25, 1.674, 0.841], [0.049, 9.446, 9.659], [4.152, 4.33, 3.438], [8.061, 10.753, 8.873], [4.226, 8.451, 6.675], [8.301, 5.034, 1.168], [10.874, 2.83, 1.347], [4.36, 6.078, 8.534], [9.696, 0.59, 2.794], [4.819, 0.658, 6.555], [8.185, 5.423, 7.609], [9.322, 7.96, 7.875], [0.917, 8.732, 6.193], [6.824, 10.075, 6.68], [5.348, 5.756, 6.01], [4.179, 9.978, 1.434], [2.56, 1.222, 8.137], [9.219, 7.748, 2.044], [2.791, 10.69, 10.145], [5.294, 1.271, 9.318], [6.418, 10.866, 0.11], [6.633, 7.71, 7.914], [8.326, 1.947, 0.451], [2.269, 2.492, 2.679], [7.644, 0.706, 4.815], [10.41, 5.197, 2.585], [3.225, 7.308, 1.934], [9.263, 9.251, 4.654], [10.207, 5.817, 5.511], [0.53, 6.941, 0.851], [5.543, 9.299, 4.381], [0.995, 2.209, 9.877], [2.176, 0.376, 5.574], [0.335, 9.551, 3.06], [3.495, 3.584, 9.121], [4.995, 9.551, 9.321], [2.64, 7.672, 10.039], [6.662, 5.99, 9.946], [5.962, 8.03, 1.744], [5.636, 3.896, 8.015], [8.951, 3.3, 5.619], [3.988, 5.384, 0.095], [2.806, 5.517, 5.382], [0.758, 0.29, 0.674], [1.336, 4.994, 10.324], [6.107, 3.18, 2.544], [6.237, 3.581, 10.822], [8.779, 3.025, 3.104], [4.617, 7.02, 3.977], [10.5, 1.064, 5.354], [0.753, 3.055, 7.239], [0.338, 0.031, 7.857], [7.311, 7.789, 5.403], [9.219, 10.097, 0.804], [9.992, 0.69, 10.093], [7.704, 5.403, 4.118], [3.059, 9.29, 4.073], [7.891, 2.447, 8.221], [1.955, 5.213, 7.639], [9.464, 6.346, 10.312], [7.828, 8.588, 10.057], [1.384, 6.973, 3.919], [4.554, 1.18, 3.742], [0.378, 3.679, 4.341]], "Ti": [[9.364, 9.964, 10.0], [9.877, 6.317, 1.148], [9.077, 1.752, 4.428], [5.155, 4.885, 9.887], [4.603, 8.548, 2.623], [5.442, 7.561, 5.65], [0.856, 3.714, 2.613]], "Zn": [[7.12, 9.249, 0.903], [10.97, 8.942, 7.748], [3.83, 10.263, 5.622], [5.856, 1.451, 5.105], [8.921, 7.051, 6.213], [0.836, 4.772, 6.009], [5.966, 4.567, 4.205], [7.305, 1.388, 9.793], [3.921, 8.006, 8.62]]}}, "structure_relaxed_by_dft": {"cubic_cell_side_angstrom": 11.038, "positions_angstrom": {"Nb": [[4.235, 1.859, 7.87], [1.359, 8.761, 4.438], [7.386, 9.7, 4.848], [8.136, 6.758, 9.114], [4.123, 2.456, 2.574], [4.568, 11.023, 11.018], [3.869, 4.974, 7.034], [1.642, 3.78, 9.011], [6.655, 9.483, 8.472], [7.409, 3.726, 7.09], [1.094, 0.283, 9.793], [0.896, 1.206, 6.538], [7.43, 3.465, 1.246], [2.336, 6.496, 0.326], [3.044, 5.955, 3.54], [9.516, 9.508, 2.725], [9.342, 4.72, 4.174], [10.136, 1.191, 1.002]], "O": [[7.602, 9.912, 2.895], [3.706, 3.182, 6.486], [2.026, 5.075, 2.128], [6.345, 3.212, 5.588], [4.264, 1.67, 0.843], [0.052, 9.44, 9.688], [4.127, 4.331, 3.443], [8.063, 10.757, 8.867], [4.226, 8.461, 6.675], [8.282, 5.05, 1.19], [10.88, 2.85, 1.307], [4.363, 6.075, 8.528], [9.703, 0.6, 2.799], [4.808, 0.659, 6.548], [8.184, 5.436, 7.604], [9.323, 7.967, 7.894], [0.945, 8.721, 6.218], [6.817, 10.069, 6.671], [5.364, 5.752, 6.01], [4.211, 9.966, 1.442], [2.552, 1.199, 8.122], [9.21, 7.765, 2.024], [2.799, 10.703, 10.154], [5.297, 1.268, 9.31], [6.432, 10.854, 0.102], [6.628, 7.72, 7.919], [8.318, 1.945, 0.456], [2.264, 2.503, 2.674], [7.644, 0.716, 4.816], [10.406, 5.21, 2.583], [3.247, 7.301, 1.939], [9.276, 9.247, 4.651], [10.209, 5.819, 5.499], [0.536, 6.946, 0.856], [5.551, 9.294, 4.378], [0.986, 2.201, 9.846], [2.154, 0.344, 5.562], [0.338, 9.561, 3.058], [3.488, 3.576, 9.117], [4.98, 9.555, 9.324], [2.649, 7.662, 10.044], [6.658, 5.999, 9.955], [5.986, 8.006, 1.748], [5.639, 3.917, 8.027], [8.934, 3.318, 5.61], [3.983, 5.37, 0.074], [2.813, 5.527, 5.396], [0.746, 0.297, 0.678], [1.354, 4.988, 10.341], [6.089, 3.211, 2.552], [6.249, 3.57, 10.828], [8.778, 3.038, 3.088], [4.638, 7.007, 3.987], [10.474, 1.055, 5.376], [0.763, 3.038, 7.208], [0.329, 0.012, 7.867], [7.321, 7.792, 5.399], [9.215, 10.117, 0.806], [9.988, 0.693, 10.089], [7.687, 5.422, 4.112], [3.07, 9.271, 4.07], [7.894, 2.452, 8.219], [1.947, 5.202, 7.634], [9.471, 6.33, 10.307], [7.826, 8.589, 10.058], [1.387, 6.995, 3.924], [4.561, 1.165, 3.733], [0.354, 3.664, 4.327]], "Ti": [[9.362, 9.964, 10.0], [9.89, 6.327, 1.14], [9.084, 1.745, 4.414], [5.184, 4.862, 9.885], [4.624, 8.532, 2.633], [5.453, 7.567, 5.666], [0.848, 3.719, 2.602]], "Zn": [[7.138, 9.242, 0.915], [10.991, 8.934, 7.771], [3.827, 10.262, 5.62], [5.853, 1.454, 5.111], [8.918, 7.04, 6.235], [0.84, 4.768, 5.993], [5.938, 4.592, 4.226], [7.3, 1.396, 9.795], [3.92, 8.005, 8.621]]}}, "run_times": ["melt and quench on the learned potential PET-MAD-S 1.6 (with VASP's single points, to correct its pressure), 6 runs (96 to 102 atoms): 4,093 to 4,752 s each on 4 vCPUs (Intel Xeon).", "r²SCAN+rVV10 relaxation in VASP, 6 runs (96 to 102 atoms): 747 to 12,397 s each on 16 vCPUs (AMD EPYC, Intel Xeon).", "r²SCAN response to a field in VASP, 3 runs (96 to 102 atoms): 1,366 to 3,335 s each on 16 vCPUs (AMD EPYC, Intel Xeon).", "r²SCAN response to a field in VASP (again, by damped steps, as the Born charges had missed their sum rule), 2 runs (96 to 102 atoms): 2,680 to 4,712 s each on 16 vCPUs (Intel Xeon).", "r²SCAN+rVV10 force constants in VASP, 3 runs (96 to 102 atoms): 1,587 to 1,990 s each on 16 vCPUs (Intel Xeon).", "r²SCAN+rVV10 elastic constants in VASP, 5 runs (96 to 102 atoms): 1,720 to 3,440 s each on 16 vCPUs (AMD EPYC, Intel Xeon).", "HSE06 levels in VASP, 3 runs (96 to 102 atoms): 224 to 363 s each on 16 vCPUs (AMD EPYC, Intel Xeon).", "r²SCAN optical spectrum in VASP, 3 runs (96 to 102 atoms): 752 to 1,202 s each on 16 vCPUs (AMD EPYC, Intel Xeon)."]}